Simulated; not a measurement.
{"formula": "PtAuTe4", "space_group": "C2/m", "property": "Bader charges", "method": {"name": "r²SCAN+rVV10, with Bader's analysis of the density", "program": "our DFT code", "known_error": "In our tests on over 100 crystals, our DFT code's and VASP's mean charges of an element differed by 0.01 e in the median, and by about 0.3 e at most, in perchlorates, where our DFT code's match a calculation with all the electrons."}, "notes": ["A Bader charge is not an oxidation state: in a salt it's usually smaller, and in an alloy it also counts how the atoms share the space.", "Our own script averages the atoms' charges, and gives any maximum of the density on a bond between two like atoms of a non-metal or metalloid to those atoms.", "Electrons between the atoms, as in an electride, count as an atom's unless the density has a maximum there.", "The values leave out spin–orbit coupling."], "values": {"mean_charges_e": {"Pt": -0.43, "Au": -0.3, "Te": 0.18}, "mean_basin_volumes_Å3": {"Pt": 21.1, "Au": 22.7, "Te": 27.3}}, "structure": {"cell": {"a": 12.623, "b": 4.083, "c": 7.145, "beta": 123.81}, "sites": [["Pt", "2a", 0, 0, 0], ["Au", "2d", 0, 0.5, 0.5], ["Te", "4i", 0.1455, 0, 0.8308], ["Te", "4i", 0.3725, 0, 0.709]], "relaxed_in": "r²SCAN+rVV10", "starting_structure": "a calculated one from the Alexandria database"}, "ground_state": {"method": "r²SCAN+rVV10", "program": "our DFT code", "energy_above_hull_meV_per_atom": 9, "magnetic_order": "none"}, "run_times": {"this_property": ["Our DFT code, r²SCAN+rVV10 single point with Bader charges (6 atoms, 576 k-points): 15 s on 16 vCPUs (AMD EPYC)."]}}